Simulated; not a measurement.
{"material": "amorphous B₅₅Si₂₈H₁₇ at 1.849 g/cm³", "nominal_atomic_percent": {"B": 55.0, "H": 17.0, "Si": 28.0}, "how_its_cells_were_made": "Learned potentials (NEPs) cooled 6 melts of about 112 atoms (starting temperature 2100 to 2300 K) at 4.7 to 18 K/ps, at the stated density. Of several coolings of each, the amorphous one of lowest energy was annealed by the learned potential PET-MAD. The amorphous ones were 6 from NEP89. VASP, in r²SCAN+rVV10 without spin, then relaxed each glass's atoms at 0 K. Springs hindered gas molecules from forming while it was hot. The density is an input. So fast a quench leaves far more dangling bonds than a real film has, and the composition may really crystallise or unmix.", "cell": "Number 2 of 6. One cell's values scatter about the glass's.", "atoms_in_the_cell": {"B": 61, "H": 19, "Si": 31}, "structure": {"method": "A learned potential's quench, last relaxed in r²SCAN+rVV10 by our DFT code.", "cubic_cell_side_angstrom": 11.164, "positions_angstrom": {"B": [[10.63, 1.67, 6.26], [10.27, 3.19, 2.48], [9.34, 1.72, 2.44], [4.95, 3.78, 6.88], [2.2, 9.88, 7.7], [8.79, 3.12, 3.64], [1.2, 2.06, 6.32], [0.64, 9.01, 7.52], [8.14, 1.72, 1.14], [2.49, 5.88, 7.99], [1.87, 4.39, 1.04], [2.13, 0.7, 7.42], [0.54, 11.04, 0.68], [2.2, 5.89, 2.08], [0.06, 9.2, 5.88], [1.56, 0.79, 1.98], [5.96, 5.09, 7.51], [1.65, 1.16, 0.19], [1.53, 10.81, 10.47], [3.73, 5.79, 2.87], [2.22, 0.92, 5.6], [2.01, 10.43, 3.32], [1.4, 9.4, 0.53], [8.04, 3.6, 0.64], [9.53, 4.72, 2.84], [6.75, 2.64, 1.64], [10.29, 9.9, 7.36], [3.49, 9.73, 2.77], [7.85, 4.75, 3.31], [3.52, 6.44, 6.78], [6.99, 3.25, 3.28], [4.79, 5.4, 6.23], [3.13, 1.11, 1.1], [3.8, 6.99, 8.49], [1.9, 9.03, 2.35], [9.7, 4.3, 1.17], [3.87, 3.21, 8.18], [5.42, 3.9, 8.62], [5.1, 5.71, 9.1], [2.46, 3.33, 3.78], [2.81, 4.36, 2.55], [2.79, 10.64, 6.25], [4.01, 4.17, 9.59], [3.05, 0.51, 10.55], [1.51, 10.55, 4.96], [0.55, 1.05, 4.94], [5.17, 6.65, 7.46], [3.07, 9.85, 10.75], [8.31, 5.22, 1.67], [6.85, 4.35, 1.93], [1.8, 9.24, 6.13], [2.55, 4.28, 8.6], [3.21, 5.68, 9.52], [0.71, 10.34, 2.19], [0.35, 1.63, 7.82], [9.62, 2.61, 0.95], [3.19, 9.01, 1.13], [7.66, 1.73, 2.84], [3.32, 0.38, 2.67], [9.98, 0.52, 7.45], [3.2, 4.57, 6.87]], "H": [[9.31, 9.27, 7.65], [1.34, 6.35, 7.94], [5.88, 7.57, 7.19], [6.1, 3.25, 4.18], [7.76, 3.78, 10.66], [7.19, 5.11, 7.31], [10.34, 2.17, 0.06], [10.4, 4.9, 0.41], [10.22, 5.52, 3.38], [6.26, 3.22, 9.13], [10.55, 0.08, 0.41], [5.73, 2.22, 1.21], [7.21, 0.76, 3.38], [7.94, 0.8, 0.42], [3.77, 2.26, 1.14], [8.24, 6.33, 1.26], [10.4, 7.32, 0.5], [7.53, 5.53, 4.16], [5.82, 6.12, 9.96]], "Si": [[5.07, 5.1, 1.54], [9.5, 3.26, 5.52], [6.75, 0.5, 5.84], [5.37, 2.32, 5.52], [8.47, 3.55, 7.56], [0.87, 3.01, 0.01], [0.46, 7.76, 10.93], [0.64, 10.85, 8.64], [1.84, 3.85, 5.6], [0.68, 3.41, 8.91], [0.84, 2.34, 3.17], [7.96, 1.09, 7.8], [4.61, 10.68, 1.0], [2.63, 7.62, 5.35], [11.13, 7.33, 5.0], [0.09, 7.39, 8.64], [5.69, 0.06, 8.2], [1.32, 7.3, 3.18], [4.65, 6.39, 4.47], [10.97, 5.09, 5.84], [4.82, 10.23, 6.14], [10.16, 10.93, 5.44], [3.81, 7.05, 1.21], [2.07, 6.08, 11.11], [10.47, 0.24, 3.2], [3.64, 3.75, 0.36], [3.52, 1.73, 4.24], [10.35, 5.08, 8.11], [4.55, 8.71, 4.31], [3.63, 1.27, 8.68], [3.5, 8.99, 8.94]]}}, "density": {"method": "It's an input.", "g_per_cm3": 1.85}, "pressure": {"method": "The static pressure at that density, in r²SCAN+rVV10 by our DFT code.", "known_error": "It was within 1.5 GPa of VASP's in 19 films. It depends on the quench, and isn't a prediction of a deposited film's stress.", "gpa": -1.1}, "thermal_conductivity": {"method": "Calculated by the harmonic theory of Allen and Feldman, in r²SCAN+rVV10 without spin, by our plane-wave PAW DFT code. That relaxed the cell's atoms again at its volume, to 0.003 eV/Å, and found its force constants by perturbation theory, at 500 eV and the k-point (¼, ¼, ¼). They were interpolated to 4×4×4 wavevectors. The long-ranged forces of the Born charges are left out in this cell, where the filled and empty levels at that k-point, which may be a defect's, lie within 0.5 eV, and the levels there are smeared by 0.05 eV. A mode's diffusivity sums its couplings to the others by the heat flux, and we gave that sum's delta function a Gaussian's standard deviation of 1.8 meV, which is four spacings of the lower half of the modes. The modes have Bose–Einstein statistics, and the structure is frozen at every temperature. Anharmonicity, the long free paths of sound waves, any electrons' heat and a film's interfaces are left out.", "known_error": "It failed its check, and can read far too low. For 17 films of silicon nitride, silicon and carbon at room temperature, it gave a median 0.7 of the measured value, and 0.4 to 1.0 for eight in ten. It told them apart no better than one constant does. Hydrogenated silicon came out at a third of the measured value, and a bulk diamond-like carbon at under a tenth. Three carbon films read 0.8 to 1.5 at room temperature, and 0.4 to 0.9 at 100 K.", "cautions": ["Some of these results are doubtful; see the notes after them."], "at_300_k_w_per_m_k": 0.518, "along_x_y_and_z_at_300_k_w_per_m_k": [0.331, 0.641, 0.582], "by_temperature_w_per_m_k": {"100 K": 0.271, "150 K": 0.376, "200 K": 0.444, "250 K": 0.488, "300 K": 0.518, "400 K": 0.554, "500 K": 0.575, "600 K": 0.587}, "notes_on_the_results": {"cautions": ["In this cell, halving or doubling the Gaussian changes the value at 100 K by 14%."]}}, "run_times": ["r²SCAN+rVV10 relaxation, perturbation theory and Allen–Feldman sums in our DFT code (111 atoms): 542 s on 16 vCPUs (AMD EPYC)."]}